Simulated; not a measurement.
{"property": "adsorption energy", "adsorbate": "SiCl2", "adsorbate_name": "silicon dichloride", "adsorbate_formula": "Cl2Si", "surface": "TiN(111), with a full layer of NH in the places of the next N", "definition": "The energy of the slab with one adsorbate, less those of the relaxed clean slab and the free adsorbate, so that a negative one means binding. It has no zero-point, thermal or spin–orbit term.", "method": "Plane-wave PAW DFT, with a dipole correction and Gaussian smearing of 0.2 eV, extrapolated to none. r²SCAN+rVV10 relaxed the slabs at a cutoff of 570 eV with a shifted 2×2 mesh, and their energies are single points with a shifted 3×3 mesh. rev-vdW-DF2 and vdW-DF2 each relaxed the lowest structure and its references again, with no search of its own (so a looser form may be lower in it) and with the slab scaled to its own lattice, at 510 eV (570 for vdW-DF2). The free adsorbate is in a box, at Γ with 0.01 eV of smearing. The DFT code's cutoffs are the middle of a smooth edge, and its single points have its search for lower electronic states. The slab's runs have no spin.", "slab": "The slab was cut from the bulk crystal, with 7 atomic layers, of which 4 are Ti. The lowest 3 are held at the bulk's places. A held layer of O covers its back. Its cell has 48 Ti, 48 N, 12 H and 12 O, and one adsorbate on one side, which is 1.08 per nm².", "search": "The learned potential PET-MAD with D3 and another learned potential proposed poses from 208 starts and 24 further moves. DFT took a few steps in 6 trials, and went on to relax 2. The search was for the whole molecule, and didn't look for its reactions, whose products may lie much lower. Starts were put in contact, so a barrier may lie between the gas and a structure here.", "known_errors": "This sort of face wasn't checked against measurements. On others r²SCAN+rVV10 mostly bound small adsorbates too strongly, with mean errors of 23% for atoms, radicals and CO on bare metals, 31% for other molecules there and 41% on bare conducting compounds. Against the RPA on its own structures, on Cu, Ru, Mo and TiN, r²SCAN+rVV10 bound molecules more strongly by 0.42 eV on average (44%, in 38 cases), and atoms and radicals by 0.45 eV (12%, in 17). rev-vdW-DF2 did so by 21% and 13%. In 70 random cases, two searches that were at least as thorough as this one differed by over 0.05 eV in five (by up to 1.2 eV, or about 50%), and in a sixth only one of them found a minimum with the molecule whole. So a lower structure is missed in a few per cent or more. In 25 cases, 1.3 to 2 times the area moved the energy by 0.02 eV on average (1%), and 0.19 at most. On ten metallic faces two more held layers moved CO's and O's energies by 0.06 eV on average (2%), and by 0.13 at most.", "notes": ["The full, ordered layer is an idealised ending."], "adsorption_energy_eV": {"r²SCAN+rVV10": -2.51, "rev-vdW-DF2": -2.26, "vdW-DF2": -0.93}, "agreement": "The 3 functionals agree on the sign. They span 1.58 eV, or 63% of r²SCAN+rVV10's value.", "in_r²SCAN+rVV10": {"geometry": {"about": "A bond here is a distance within 0.4 Å of the sum of two covalent radii, or 0.3 Å with H.", "binding": "Its Si is bonded to 3 N of the surface, in a hollow with no atom of the next layer beneath it. It accepts 2 hydrogen bonds.", "bonds_to_the_surface": {"adsorbate Si (which had bonds to 2 Cl) to surface N (which had bonds to 1 H and 3 Ti)": {"ang": [1.76, 1.84, 1.84], "bond_index_ICOBI": [0.71, 0.64, 0.63]}}, "hydrogen_bonds_ang": [{"surface N–H···Cl": 2.52}, {"surface N–H···Cl": 2.55}], "height_of_its_lowest_Si_over_the_outermost_N_ang": 1.07, "its_most_changed_bonds_free_and_adsorbed_ang": {"Si–Cl": [[2.08, 2.214], [2.079, 2.211]]}, "angles_free_and_adsorbed_deg": {"at its bonded Si": [[101.5], [85.8]]}, "largest_move_in_the_slab_but_for_H_ang": {"N": 0.27}, "shortest_distance_to_its_periodic_images_ang": 7.86}, "parts_of_the_energy_eV": {"straining_the_slab": 3.22, "straining_the_adsorbate": 0.46, "joining_the_two_in_those_shapes": -6.19}, "rVV10's_term_within_the_whole_eV": -0.39, "bader_charges_e": {"net_on_the_adsorbate's_atoms": 1.51, "at_its_closest_bonds_before_and_after": {"adsorbate Si (which had bonds to 2 Cl)": [1.51, 3.05], "surface N (which had bonds to 1 H and 3 Ti)": [-1.45, -1.8]}}, "dipole_of_the_free_adsorbate_debye": 0.78, "work_function_clean_and_covered_eV": [2.49, 4.13], "vibrations": {"about": "Harmonic and unscaled. The slab is fixed but for atoms bonded to the adsorbate (unless 6.5 or more times as heavy as their partner), so some modes are partly the slab's. The zero-point change is with all of it fixed. The adsorbed list has only modes with over 12% of their kinetic energy on the adsorbate, so it may lack the Si–N stretching against the surface, in which mostly the slab's lighter atom moves. Modes against the surface are rough, and those under 100 cm⁻¹ aren't listed.", "free_per_cm": [509, 504, 197], "adsorbed_per_cm": [736, 628, 501, 438, 430, 373, 364, 259, 232, 194], "change_of_zero_point_energy_on_adsorption_eV": 0.08}, "other_relaxed_structures": [{"binding": "Its Si is bonded to 2 N of the surface. It accepts 2 hydrogen bonds.", "closest_bonds": ["adsorbate Si (which had bonds to 2 Cl) to surface N (which had bonds to 1 H and 3 Ti), 1.71 Å", "adsorbate Si (which had bonds to 2 Cl) to surface N (which had bonds to 1 H and 3 Ti), 1.71 Å"], "energy_from_the_same_zero_eV": -2.44}], "structure": {"about": "In Å, from the slab's nearest atom, with z along the outward normal.", "cell_ang": [[10.347, 0.0, 0.0], [-5.174, 8.961, 0.0], [0.0, 0.0, 31.0]], "adsorbate": ["Si 1.50 0.00 0.93", "Cl 1.23 1.50 2.52", "Cl 1.18 -1.51 2.51"], "nearest_atoms_of_the_slab": ["N 0.00 0.00 0.00", "N 2.38 -1.31 -0.04", "N 2.37 1.30 -0.04", "H -0.77 -0.01 0.68", "H 2.65 -2.01 0.65", "H 2.66 2.00 0.65", "H -0.06 -2.90 0.81", "H -0.05 2.88 0.80", "Ti 0.70 -1.54 -1.35", "Ti 0.70 1.55 -1.35", "Ti 3.40 0.00 -1.33", "N -0.13 -2.99 -0.21", "N -0.13 2.99 -0.20", "N 1.59 0.00 -2.50", "H 5.01 -0.01 0.81", "H 2.48 4.48 0.83", "H 2.48 -4.49 0.83", "N 5.06 0.00 -0.20"]}}, "as_the_other_functionals_relaxed_it": {"rev-vdW-DF2": {"lattice_longer_by_percent": 0.1, "bond_from_its_Si_to_N_ang": 1.77}, "vdW-DF2": {"lattice_longer_by_percent": 2.5, "binding": "Its Si is bonded to 3 N of the surface, in a hollow with no atom of the next layer beneath it.", "bond_from_its_Si_to_N_ang": 1.79}}, "orbital_levels_from_the_vacuum_eV": {"about": "An empty level within 1.2 eV of the vacuum is left out.", "r²SCAN+rVV10": {"free_adsorbate": {"highest_filled": -6.88, "lowest_empty": -3.58}}}, "runs_below": "They are those on the slab with its adsorbate, and any that ran out of memory. The references' had like inputs, and are left out with their warnings. The first steps were stopped after six on purpose, which the DFT code can call a failure.", "run_times": ["relaxations with a learned potential, and not DFT (123 atoms): 22 s on one shared H100.", "search for poses with the learned potential PET-MAD-S 1.6.0 and D3 (123 atoms): 696 s on 16 vCPUs (AMD EPYC).", "r²SCAN+rVV10 first steps from several poses in the DFT code, 2 runs (123 atoms): 770 to 1,332 s each on 8 vCPUs (AMD EPYC, Intel Xeon).", "r²SCAN+rVV10 forces at displaced structures, for vibrations, in the DFT code (123 atoms): 6,636 s on 8 vCPUs (Intel Xeon).", "run in the DFT code that needed more memory, 2 runs: 398 to 572 s each on 8 vCPUs (AMD EPYC).", "r²SCAN+rVV10 single point (123 atoms): 508 s on 16 vCPUs (AMD EPYC).", "r²SCAN+rVV10 single point (123 atoms): 1,149 s on 8 vCPUs (Intel Xeon).", "rev-vdW-DF2 relaxation (123 atoms): 540 s on 8 vCPUs (Intel Xeon).", "rev-vdW-DF2 single point (123 atoms): 135 s on 8 vCPUs (AMD EPYC).", "vdW-DF2 relaxation (123 atoms): 368 s on 8 vCPUs (AMD EPYC).", "vdW-DF2 single point (123 atoms): 114 s on 8 vCPUs (AMD EPYC)."]}